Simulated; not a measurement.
{"formula": "La11Rh4Ga9", "space_group": "Cmmm", "property": "plasma frequency and Fermi velocity", "method": {"name": "r²SCAN", "program": "The DFT code and BoltzTraP2 26.3.1", "known_error": "In our tests on 28 metals, its plasma frequencies missed the measured ones by 13% in the median and were mostly too high, most of all in the magnets Fe and FeSn, at 1.7 and 2.6 times the measured."}, "notes": ["BoltzTraP2 interpolated the bands from 1054 irreducible k-points. The sums over the Fermi surface are at 300 K, without spin–orbit coupling. The plasma frequency is Drude's, unscreened. All electrons are taken to have one mean free path λ, which isn't calculated. Correlations that make electrons heavier are left out."], "structure": {"cell": {"a": 14.386, "b": 21.518, "c": 3.858}, "sites": [["La", "2a", 0, 0, 0], ["La", "4g", 0.3104, 0, 0], ["La", "4i", 0, 0.1667, 0], ["La", "4i", 0, 0.3754, 0], ["La", "8p", 0.2409, 0.173, 0], ["Rh", "8q", 0.1624, 0.3957, 0.5], ["Ga", "2c", 0.5, 0, 0.5], ["Ga", "8q", 0.0958, 0.2698, 0.5], ["Ga", "8q", 0.1521, 0.067, 0.5]], "relaxed_in": "r²SCAN", "starting_structure": "a calculated one from the Alexandria database"}, "values": {"plasma_frequency_eV": 2.66, "rms_fermi_velocity_1e5_m_per_s": 3.11, "resistivity_times_mean_free_path_1e-16_ohm_m2": 23.3, "lowest_plasma_frequency_eV": 1.74, "highest_plasma_frequency_eV": 3.72, "resistivity_times_mean_free_path_along_best_axis_1e-16_ohm_m2": 12.9, "resistivity_times_mean_free_path_along_worst_axis_1e-16_ohm_m2": 45.8}, "ground_state": {"method": "r²SCAN", "program": "dft", "energy_above_hull_meV_per_atom": 41, "magnetic_order": "none"}, "notes_on_the_results": {"notes": ["The plasma frequency is 3.72 eV along c, 2.09 along a and 1.74 along b, with a root mean square of 2.66. On their own k-mesh, these sums have 0.70 states per eV and atom at the Fermi level.", "The resistivity times λ is 12.9 × 10⁻¹⁶ Ω m² along c, 34.6 along a and 45.8 along b, with a harmonic mean of 23.3."]}, "run_times": {"this_property": ["r²SCAN single point with band energies, 10 runs (24 atoms, 90 k-points): from 50 s (bands at 33 k-points) to 3.4 min (bands at 527 k-points) on 16 vCPUs (Intel Xeon), summing to 22 min.", "BoltzTraP2, band interpolation and Boltzmann transport, 5 runs (24 atoms): from 3 s (16 bands, 180 irreducible k-points) to 14 s (16 bands, 1,054 irreducible k-points) on 4 vCPUs (AMD EPYC), summing to 29 s.", "Together these used 5.8 vCPU-hours."]}}